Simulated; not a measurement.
{"formula": "Sn2TeS3", "space_group": "C2/m", "property": "self-trapping of a carrier as a small polaron", "of": {"carrier": "electron"}, "method": {"name": "r²SCAN+rVV10 supercell at one k-point, searched from several distortions in PBEsol, with the carrier's self-interaction avoided by taking its energy from an orbital of the distorted, neutral cell and its forces from a run with a twentieth of it, and corrected for the cell's size", "program": "VASP 6.6.1, with our DFT code for the permittivities, and pydefect 0.10.1 for the correction", "known_error": "In 34 cases in oxides and halides, of which only three were free holes, it agreed with measurement on whether a carrier traps itself."}, "notes": ["The values leave out spin–orbit coupling.", "The remaining notes are on the crystal's structure and ground state.", "Without spin–orbit coupling, a narrow gap in r²SCAN+rVV10 of a compound of Sb, Te, Hg or Tl can be too wide as well as too narrow."], "caution": "Some of these results are doubtful; see the notes after them.", "values": {"trapping_energy_eV": null}, "structure": {"cell": {"a": 12.514, "b": 7.539, "c": 9.026, "beta": 133.59}, "sites": [["Sn", "4g", 0, 0.2456, 0], ["Sn", "4i", 0.2509, 0, 0.4963], ["Te", "4i", 0.4339, 0, 0.1658], ["S", "4i", 0.0287, 0, 0.8306], ["S", "8j", 0.2196, 0.2469, 0.6673]], "relaxed_in": "r²SCAN+rVV10", "starting_structure": "a calculated one from the Open Quantum Materials Database"}, "ground_state": {"method": "r²SCAN+rVV10", "program": "our DFT code", "energy_above_hull_meV_per_atom": 40, "magnetic_order": "none"}, "notes_on_the_results": {"notes": ["The supercell has 48 atoms, and its images lie 11.8 Å apart. In that cell, at one mean-value k-point, away from Γ, VASP relaxed three starting distortions with PBEsol. In r²SCAN+rVV10, at that k-point, the undistorted cell's lowest empty orbital is 50% on Sn, 31% on S and 19% on Te, counting only what lies within spheres about the atoms, which would miss much of it if it is s-like. The electron's level is the energy of the lowest empty orbital of the distorted, neutral cell.", "Self-trapping energy: not settled, since from one starting structure its level reached the other band edge, which a semilocal gap puts too near, and the method can't follow it there.", "No starting structure that finished left the electron localised.", "The remaining notes are on the crystal's structure and ground state.", "The crystal's relaxation moved far from the starting structure.", "The crystal's relaxation began in space group P-1 with 12 atoms in the primitive cell, and ended within 0.03 Å of the higher symmetry of space group C2/m."]}, "run_times": {"this_property": ["Our DFT code, r²SCAN single point (12 atoms, 36 k-points): 10 s on 4 vCPUs (AMD EPYC).", "Our DFT code, r²SCAN single point (12 atoms, 5×5×5 k-mesh): 8 s on 16 vCPUs (AMD EPYC).", "Our DFT code, r²SCAN single point with band energies, 2 runs (12 atoms, 80 k-points): 12 s (bands at 53 k-points) and 18 s (bands at 247 k-points) on 16 vCPUs (AMD EPYC).", "Our DFT code, r²SCAN DFPT Γ-point phonons, permittivity and Born charges with their ground state (12 atoms, 80 k-points, further k-points of its own for the field's response): 73 s on 16 vCPUs (AMD EPYC)."]}}